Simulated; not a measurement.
{"formula": "Li4Ca(BO3)2", "space_group": "Pnnm", "property": "point defect", "of": {"defect": "Na on Ca's site"}, "method": {"name": "HSE06 supercell at one k-point, with the atoms held where r²SCAN left them after a search in PBEsol, and corrected for its size", "program": "VASP 6.6.1, with our DFT code for the band gap and the permittivities, and pydefect 0.10.1 for the correction", "known_error": "Only two deep acceptors' levels were checked, which were 0.06 and 0.13 eV deeper than measured; it binds localised holes less deeply than our study in r²SCAN, by up to 2 eV in the widest gaps."}, "notes": ["Charges from +3 to −1 were calculated, in a supercell of 104 atoms whose images lie 10.6 Å apart. There, at one mean-value k-point, away from Γ, VASP relaxed 15 defect structures with PBEsol, and then, with r²SCAN, the best at each charge that the defect held. A relaxation stops, often at its first step in the second functional, once it is predicted to gain under 4 meV more in the first or 8 meV in the second, and that gain is counted. One that runs out of steps may have up to 50 meV left. The size correction (after Kumagai and Oba) uses a static permittivity of 5.6 to 11.6 by axis.", "Only the nearest neighbours are listed, so longer bonds may be left out.", "The remaining notes are on the crystal's structure and ground state.", "The gap in r²SCAN is typically 20 to 30% too narrow, by our tests."], "caution": "Some of these results are doubtful; see the notes after them.", "values": {"host_band_gap_eV": 6.68, "stable_charges": [0, -1], "further_charges_may_be_stable": true, "transition_levels": [{"charges": "0/-1", "above_valence_band_eV": 0.73, "below_conduction_band_eV": 5.95}]}, "structure": {"cell": {"a": 8.055, "b": 9.211, "c": 3.464}, "sites": [["Li", "4g", 0.169, 0.4523, 0], ["Li", "4g", 0.4854, 0.8019, 0], ["Ca", "2a", 0, 0, 0], ["B", "4g", 0.2274, 0.7098, 0], ["O", "4g", 0.0711, 0.6499, 0], ["O", "4g", 0.2526, 0.8584, 0], ["O", "4g", 0.3647, 0.6188, 0]], "relaxed_in": "r²SCAN", "starting_structure": "a calculated one from the Materials Project"}, "ground_state": {"method": "r²SCAN", "program": "our DFT code", "energy_above_hull_meV_per_atom": 0, "magnetic_order": "none"}, "notes_on_the_results": {"notes": ["VASP then ran HSE06 on two of the defect's structures and on the perfect cell, with the atoms held. Those are the states that were stable in r²SCAN or might become so, and the hybrid hasn't tested any other charge. The valence-band top is the perfect cell's highest level, moved by r²SCAN's step from its k-point to the true top, and the gap of 6.7 eV is HSE06's by our DFT code.", "As the Fermi level rises through the gap, the defect's charge goes from 0 to −1. (0/−1) lies 0.73 eV above the valence-band top and 5.95 eV below the conduction-band bottom. No positive state was found to be stable in the gap (but no starting structure put a second hole into the first one's distortion).", "Counting from the valence-band top, the study from r²SCAN's energies, in the same gap, has (0/−1) at 1.77 eV. That study's energy at a charge of 0 isn't plain r²SCAN's, whose self-interaction tends to spread a carrier. The trapped hole's energy is taken from its orbital, as calculated in the same structure without that carrier.", "At a charge of −1, it has 6 O at 2.37 to 2.44 Å, where Ca had 6 O at 2.32 to 2.42 Å. At a charge of 0, with one unpaired electron and 87% of the atoms' spin on two O, it has 6 O at 2.33 to 2.68 Å, where Ca had 6 O at 2.32 to 2.42 Å.", "With self-interaction taken out, the study in r²SCAN traps a hole 1.77 eV from the valence-band top, at a charge of 0. Methods can differ by half an eV or more on such a carrier, even on one structure.", "HSE06 often makes so wide a gap too narrow, by a few tenths of an eV or, in the widest, by over 2 eV, so levels may lie further from one edge or both than is given, and one just inside the true gap may be missed."]}, "run_times": {"this_property": ["Our DFT code, r²SCAN single point (26 atoms, 40 k-points): 9 s on 4 vCPUs (Intel Xeon).", "Our DFT code, HSE06 single point with band energies (26 atoms, 24 k-points, bands at 1 k-point): 60 s on 16 vCPUs (Intel Xeon).", "Our DFT code, r²SCAN single point with band energies (26 atoms, 108 k-points, bands at 4 k-points): 11 s on 4 vCPUs (Intel Xeon).", "Our DFT code, r²SCAN DFPT Γ-point phonons, permittivity and Born charges with their ground state (26 atoms, 40 k-points, further k-points of its own for the field's response): 39 s on 16 vCPUs (AMD EPYC).", "pydefect, finite-size charge corrections, 24 runs: 2 to 5 s each on 4 vCPUs, summing to 59 s.", "Its runs, timed or not, include those on the perfect crystal, and the semilocal search for the defect's structures."]}}